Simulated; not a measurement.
{"formula": "GaN", "crystal": "GaN", "space_group": "P6_3mc", "property": "how much a point defect lowers the lattice thermal conductivity", "of": {"defect": "S on N's site", "site": "2b (0.3333, 0.6667, 0.3768)", "charge": 1, "unpaired_electrons": 0, "guest's_distance_from_that_site_in_r²SCAN_Å": 0.03, "masses_amu": {"S": 32.1, "N": 14.0}, "1e20_per_cm3_as_percent_of_the_atoms": 0.11}, "series": ["Defects on N's site in GaN, at a charge of +1, as scatterers of heat", "S on N's site in GaN, at each charge, as a scatterer of heat", "S on N's site in different crystals, at a charge of +1, as a scatterer of heat"], "method": {"programs": "VASP 6.6.1 for the forces, phono3py 4.13 for three-phonon scattering and the Boltzmann equation, FourPhonon 1.3 for four-phonon scattering, and our own scripts for the sum over the three lowest branches, isotope scattering (by Tamura's formula), relaxations, force constants and T-matrix", "steps": ["The defect's spin and starting structure were taken from a separate search of ours in VASP, among several structures. By that search's energies in r²SCAN, set against HSE06's band edges, this is its stable charge for Fermi levels from 0 to 3.19 eV above the valence-band top, in a gap of 3.21 eV.", "It was relaxed in r²SCAN in supercells of 72 and 192 sites, and from r²SCAN's structure in HSE06 and in PBEsol in 72, each at that method's own lattice constants, in a uniform background charge. Since one k-point can distort a defect in the small supercell, r²SCAN relaxed it there with 3 symmetric ones, and the force that one alone then leaves was taken out of the other two methods' relaxations. Its distances and stretching constants are given for the large supercell in r²SCAN, and for the small one in the other two.", "In each of those, force constants were calculated for the guest and its first neighbours, and for any far-moved or spin-bearing atoms and their neighbours, by moves of ±0.02 Å, with symmetry used for equivalent atoms. In r²SCAN's small supercell that was done for the nearest 18 atoms, out to about the second neighbours, and every method takes the outer ones' part from there. HSE06 and PBEsol take the change from the small supercell to the large one from r²SCAN. Further out, to about 9 Å, the change in the force constants comes from the defect's strain and the pure crystal's third-order constants.", "Each phonon's rate of scattering is the T-matrix's, which holds to all orders for one defect in an endless crystal (after Mingo and others, 2010). It's averaged over the defect's orientations, multiplied by the concentration, and added to the phonon's other rates. A rate that is given for a frequency is a weighted mean over the phonons within about 12% of it, each scaled to it as the fourth power (or within about 20% and as the square, for the pure crystal's). So near a sharp resonance it can be far from the rate at that very frequency. Mass and bonds interfere, so their separate parts don't add up to the whole. A resonance here is a frequency at which one scattering channel's phase shift rises through an odd multiple of π/2, where that channel scatters as strongly as it can. It may be sharp or very broad, and is counted only if the shift goes on by at least 0.1π before it falls back. The shifts are found with the crystal's spectrum smoothed over about 0.2% of its highest frequency, so a resonance that needs a sharper feature of that spectrum, such as a flat band's edge, isn't counted. In 200 tests on coarser grids of frequencies and wavevectors, 96% gave the same result within 3%. In the others the lowest resonance moved by up to 60%, or was found on only one grid.", "The pure crystal was relaxed in each method, at 0 K and with no thermal expansion. HSE06's was relaxed in r²SCAN with the hybrid's change in the forces and stress added, as found in a supercell of 72 atoms.", "Its harmonic force constants come from moving each atom by ±0.02 Å, in r²SCAN in a supercell of 192 atoms. HSE06's and PBEsol's are those, plus the method's own difference from r²SCAN in 72 atoms. Each supercell has one k-point, away from Γ, and a cutoff of 420 eV. The dipoles' long-range part has VASP's Born charges in PBEsol, and the electronic permittivity in r²SCAN from our DFT code. It's multiplied by 1.05 in HSE06 and 0.91 in PBEsol, as fitted to their distant force constants.", "Its third- and fourth-order constants were fitted to the forces in small, randomly shaken supercells, in r²SCAN and in PBEsol. HSE06 has no fit of its own. It takes r²SCAN's, with the third order multiplied by 0.99, the ratio of the two methods' cubic forces in one shaken supercell.", "The conductivity is the lattice's alone, with three-phonon, four-phonon and natural isotope scattering, and is a mean over directions unless one is named. Relaxation times were summed over a mesh of 10,935 wavevectors, except in the three lowest branches, which our own script summed over 6,000 distinct ones that crowd towards Γ. There the three- and four-phonon rates are interpolated, with the three-phonon ones near Γ calculated on meshes two and four times as fine. For longer waves than were calculated, both are taken to fall as the square of the frequency. What the full solution of the Boltzmann equation adds to the relaxation times' result was taken from a mesh of 2,025 wavevectors, and the tunnelling between branches was added."], "known_error": "This method missed our pass mark against measurements at 300 K. For 11 impurities that give few free carriers, r²SCAN's added thermal resistivity is typically off by a factor of 1.6, either way, where the mark was 1.5. The worst three are off by 2.5 to 3, and the conductivity itself typically by 22%. Of 21 pairs of their samples that differ clearly, 15 are in the right order. A twelfth impurity gave no result. It's much worse for dopants that give free carriers. For five in Si, 3C-SiC and GaN, the measured added resistivity is typically four times r²SCAN's, and can be far more, probably because the carriers' own scattering is left out. So these values aren't those of a crystal with that many free carriers. The change in the force constants is cut off beyond the nearest atoms, in every method alike. Against r²SCAN's own forces for a frozen sound wave, on ten dopants, that put the bonds' part of the scattering off by about 10% in the middle of the acoustic band, and by a typical factor of 1.5 (2.7 at worst) at the lowest frequencies tested, either way. Against published calculations of 12 defects, r²SCAN's added resistivity is within 40% for nine. For three shallow dopants it's about two to four times smaller than theirs, which we haven't explained."}, "results": {"r²SCAN": {"mean_conductivity_at_300_K_without_free_carriers_W_per_m_K": {"pure": 236, "1e17 per cm³": 236, "1e18 per cm³": 235, "1e19 per cm³": 220, "1e20 per cm³": 157, "1e21 per cm³": 75.3}, "defects_per_cm3_that_lower_it_by": {"a tenth": 1.6e+19, "half": 2.8e+20}, "with_1e20_defects_per_cm3": {"fall_at_300_K_percent": 33, "added_thermal_resistivity_at_300_K_m_K_per_kW": 2.1, "conductivity_at_300_K_with_part_of_the_scattering_W_per_m_K": {"the change of mass alone": 227, "the change of the bonds alone": 164}, "other_conductivities_W_per_m_K": {"across c, at 300 K": {"pure": 234, "with_defects": 155}, "along c, at 300 K": {"pure": 241, "with_defects": 161}, "at 200 K": {"pure": 388, "with_defects": 242}, "at 400 K": {"pure": 169, "with_defects": 119}, "at 600 K": {"pure": 106, "with_defects": 81.1}, "with boundaries that limit free paths to 20 nm, at 300 K": {"pure": 21.3, "with_defects": 17.5}, "with boundaries that limit free paths to 100 nm, at 300 K": {"pure": 61.5, "with_defects": 41.8}, "with boundaries that limit free paths to 1000 nm, at 300 K": {"pure": 147, "with_defects": 89.8}}, "below_which_half_of_the_heat_is_carried_by_relaxation_times_at_300_K": {"frequency_THz": {"pure": 3.5}, "free_path_nm": {"pure": 350}}, "mean_scattering_rates_of_phonons_at_300_K_per_ns": {"1 THz": {"by_the_defects": 0.019, "by_their_mass_alone": 0.003, "by_their_bonds_alone": 0.015, "in_the_pure_crystal": 1.3}, "1.5 THz": {"by_the_defects": 0.12, "by_their_mass_alone": 0.015, "by_their_bonds_alone": 0.089, "in_the_pure_crystal": 2.2}, "2 THz": {"by_the_defects": 0.49, "by_their_mass_alone": 0.049, "by_their_bonds_alone": 0.36, "in_the_pure_crystal": 3.9}, "3 THz": {"by_the_defects": 6.6, "by_their_mass_alone": 0.27, "by_their_bonds_alone": 4.2, "in_the_pure_crystal": 12}, "4 THz": {"by_the_defects": 76, "by_their_mass_alone": 1.2, "by_their_bonds_alone": 57, "in_the_pure_crystal": 30}, "6 THz": {"by_the_defects": 39, "by_their_mass_alone": 1.4, "by_their_bonds_alone": 38, "in_the_pure_crystal": 27}}}, "lowest_resonance": {"frequency_THz": 4.0}, "the_guest's_neighbours": [{"to": "3 Ga", "distance_Å": 2.25, "stretching_constant_eV_per_Å2": 7.8}, {"to": "1 Ga", "distance_Å": 2.27, "stretching_constant_eV_per_Å2": 6.9}], "N's_neighbours_in_the_pure_crystal": [{"to": "4 Ga", "distance_Å": 1.95, "stretching_constant_eV_per_Å2": 8.2}], "principal_stiffnesses_against_moving_that_atom_alone_eV_per_Å2": {"S": [16.4, 16.4, 16.6], "N in the pure crystal": [19.4, 19.4, 19.5]}}, "HSE06": {"mean_conductivity_at_300_K_without_free_carriers_W_per_m_K": {"pure": 234, "1e17 per cm³": 234, "1e18 per cm³": 233, "1e19 per cm³": 219, "1e20 per cm³": 157, "1e21 per cm³": 76.5}, "defects_per_cm3_that_lower_it_by": {"a tenth": 1.6e+19, "half": 2.9e+20}, "with_1e20_defects_per_cm3": {"fall_at_300_K_percent": 33, "added_thermal_resistivity_at_300_K_m_K_per_kW": 2.1, "conductivity_at_300_K_with_part_of_the_scattering_W_per_m_K": {"the change of mass alone": 226, "the change of the bonds alone": 164}, "other_conductivities_W_per_m_K": {"across c, at 300 K": {"pure": 235, "with_defects": 157}, "along c, at 300 K": {"pure": 234, "with_defects": 158}, "at 200 K": {"pure": 390, "with_defects": 244}, "at 400 K": {"pure": 167, "with_defects": 118}, "at 600 K": {"pure": 104, "with_defects": 80.2}, "with boundaries that limit free paths to 20 nm, at 300 K": {"pure": 21.5, "with_defects": 17.5}, "with boundaries that limit free paths to 100 nm, at 300 K": {"pure": 60.9, "with_defects": 41.3}, "with boundaries that limit free paths to 1000 nm, at 300 K": {"pure": 144, "with_defects": 87.8}}, "below_which_half_of_the_heat_is_carried_by_relaxation_times_at_300_K": {"frequency_THz": {"pure": 3.4}, "free_path_nm": {"pure": 370}}, "mean_scattering_rates_of_phonons_at_300_K_per_ns": {"1 THz": {"by_the_defects": 0.019, "by_their_mass_alone": 0.0028, "by_their_bonds_alone": 0.016, "in_the_pure_crystal": 1.2}, "1.5 THz": {"by_the_defects": 0.12, "by_their_mass_alone": 0.014, "by_their_bonds_alone": 0.092, "in_the_pure_crystal": 2.1}, "2 THz": {"by_the_defects": 0.48, "by_their_mass_alone": 0.046, "by_their_bonds_alone": 0.37, "in_the_pure_crystal": 3.9}, "3 THz": {"by_the_defects": 6.4, "by_their_mass_alone": 0.25, "by_their_bonds_alone": 4.1, "in_the_pure_crystal": 12}, "4 THz": {"by_the_defects": 79, "by_their_mass_alone": 1.0, "by_their_bonds_alone": 58, "in_the_pure_crystal": 30}, "6 THz": {"by_the_defects": 42, "by_their_mass_alone": 1.3, "by_their_bonds_alone": 40, "in_the_pure_crystal": 29}}}, "lowest_resonance": {"frequency_THz": 4.0}, "the_guest's_neighbours": [{"to": "3 Ga", "distance_Å": 2.23, "stretching_constant_eV_per_Å2": 8.5}, {"to": "1 Ga", "distance_Å": 2.27, "stretching_constant_eV_per_Å2": 7.1}], "N's_neighbours_in_the_pure_crystal": [{"to": "3 Ga", "distance_Å": 1.94, "stretching_constant_eV_per_Å2": 8.1}, {"to": "1 Ga", "distance_Å": 1.95, "stretching_constant_eV_per_Å2": 7.6}], "principal_stiffnesses_against_moving_that_atom_alone_eV_per_Å2": {"S": [16.5, 16.5, 16.7], "N in the pure crystal": [19.4, 19.7, 19.7]}}, "PBEsol": {"mean_conductivity_at_300_K_without_free_carriers_W_per_m_K": {"pure": 221, "1e17 per cm³": 221, "1e18 per cm³": 219, "1e19 per cm³": 206, "1e20 per cm³": 147, "1e21 per cm³": 70.0}, "defects_per_cm3_that_lower_it_by": {"a tenth": 1.6e+19, "half": 2.7e+20}, "with_1e20_defects_per_cm3": {"fall_at_300_K_percent": 34, "added_thermal_resistivity_at_300_K_m_K_per_kW": 2.3, "conductivity_at_300_K_with_part_of_the_scattering_W_per_m_K": {"the change of mass alone": 212, "the change of the bonds alone": 153}, "other_conductivities_W_per_m_K": {"across c, at 300 K": {"pure": 220, "with_defects": 145}, "along c, at 300 K": {"pure": 223, "with_defects": 149}, "at 200 K": {"pure": 367, "with_defects": 226}, "at 400 K": {"pure": 157, "with_defects": 111}, "at 600 K": {"pure": 97.0, "with_defects": 74.8}, "with boundaries that limit free paths to 20 nm, at 300 K": {"pure": 20.6, "with_defects": 16.8}, "with boundaries that limit free paths to 100 nm, at 300 K": {"pure": 58.6, "with_defects": 39.7}, "with boundaries that limit free paths to 1000 nm, at 300 K": {"pure": 138, "with_defects": 83.9}}, "below_which_half_of_the_heat_is_carried_by_relaxation_times_at_300_K": {"frequency_THz": {"pure": 3.4}, "free_path_nm": {"pure": 350}}, "mean_scattering_rates_of_phonons_at_300_K_per_ns": {"1 THz": {"by_the_defects": 0.023, "by_their_mass_alone": 0.0032, "by_their_bonds_alone": 0.019, "in_the_pure_crystal": 1.3}, "1.5 THz": {"by_the_defects": 0.15, "by_their_mass_alone": 0.016, "by_their_bonds_alone": 0.11, "in_the_pure_crystal": 2.4}, "2 THz": {"by_the_defects": 0.64, "by_their_mass_alone": 0.053, "by_their_bonds_alone": 0.48, "in_the_pure_crystal": 4.1}, "3 THz": {"by_the_defects": 11, "by_their_mass_alone": 0.29, "by_their_bonds_alone": 6.4, "in_the_pure_crystal": 13}, "4 THz": {"by_the_defects": 76, "by_their_mass_alone": 1.4, "by_their_bonds_alone": 67, "in_the_pure_crystal": 33}, "6 THz": {"by_the_defects": 37, "by_their_mass_alone": 1.3, "by_their_bonds_alone": 36, "in_the_pure_crystal": 29}}}, "lowest_resonance": {"frequency_THz": 3.8}, "the_guest's_neighbours": [{"to": "3 Ga", "distance_Å": 2.23, "stretching_constant_eV_per_Å2": 8.3}, {"to": "1 Ga", "distance_Å": 2.26, "stretching_constant_eV_per_Å2": 7.1}], "N's_neighbours_in_the_pure_crystal": [{"to": "4 Ga", "distance_Å": 1.95, "stretching_constant_eV_per_Å2": 7.9}], "principal_stiffnesses_against_moving_that_atom_alone_eV_per_Å2": {"S": [15.5, 15.5, 15.9], "N in the pure crystal": [18.3, 18.5, 18.5]}}}, "agreement": "At 300 K, 1e20 of these defects per cm³ lower the mean conductivity by 33% in r²SCAN, 33% in HSE06 and 34% in PBEsol. So the methods agree closely on the added resistivity, whose largest value is 1.10 times the smallest. Beside that of the N that it replaces, the guest's mean stiffness is 15% lower in r²SCAN, 16% lower in HSE06 and 15% lower in PBEsol. In every method the change of the bonds alone scatters more than that of mass. The lowest resonance is at 4.0 THz in r²SCAN, 4.0 THz in HSE06 and 3.8 THz in PBEsol.", "structure": {"host": {"cell_in_Å": {"r²SCAN": {"a": 3.189, "c": 5.193}, "HSE06": {"a": 3.184, "c": 5.18}, "PBEsol": {"a": 3.181, "c": 5.182}}, "sites_in_r²SCAN": [["Ga", "2b", 0.3333, 0.6667, 0.0], ["N", "2b", 0.3333, 0.6667, 0.3768]], "starting_structure": "a calculated one from the Materials Project"}, "the_guest's_place_in_r²SCAN_as_fractions_of_the_cell": [0.333, 0.667, 0.371], "nearby_atoms_in_r²SCAN_in_Å_from_the_guest_with_x_along_a_and_y_in_the_plane_of_a_and_b": [["S", 0.0, 0.0, 0.0], ["Ga", 1.83, -1.06, 0.77], ["Ga", 0.0, 2.11, 0.77], ["Ga", -1.83, -1.06, 0.77], ["Ga", 0.0, 0.0, -2.27], ["N", 1.63, -0.94, -2.63], ["N", 0.0, 1.88, -2.63], ["N", -1.63, -0.94, -2.63], ["N", -1.62, 2.8, 0.02], ["N", 1.62, -2.8, 0.02], ["N", 3.24, 0.0, 0.02], ["N", 1.62, 2.8, 0.02], ["N", -3.24, 0.0, 0.02], ["N", -1.62, -2.8, 0.02], ["N", 1.62, -0.94, 2.67], ["Ga", 0.0, 0.0, 3.26], ["N", 0.0, 1.87, 2.67], ["N", -1.62, -0.93, 2.67]]}, "notes": {"on all the methods": ["These values are for this defect alone, spread at random, with no clusters or precipitates. The higher concentrations may be far more than the crystal can dissolve.", "A charged defect comes with free carriers or with other defects that balance its charge, and their own scattering is left out, as is any heat that carriers conduct. For a shallow dopant, the free carriers can scatter more than the dopant does.", "The charge's pull on the ions is included only within the supercell. In 16 tests in r²SCAN, carrying it on to 11 Å by Coulomb's law typically raised the added resistivity by about 10% (from −4 to +21%), so it's probably a little low here, unless other charges screen that pull. The rates at the lowest frequencies typically rose by half, and at most nearly threefold, while some others fell. In 56 more tests it moved the lowest resonance by over 10% in about a tenth, and at most by a factor of two.", "Spin–orbit coupling is left out.", "In r²SCAN, the added resistivity at 1e20 per cm³ changes by 1.5% without the finest mesh of wavevectors, by relaxation times, and by 0.68% if the second neighbours' own force constants come from the strain alone.", "The pure crystal's own force constants and scattering rates were calculated once beforehand, in 599 core-hours, which the runs below leave out.", "VASP prints its BRMIX warning once in a charged cell's first, rough run, since that starts from neutral atoms' density. That one is harmless."]}, "run_times": ["r²SCAN relaxation in VASP, 2 runs (72 to 192 atoms): 949 to 3,025 s each on 32 vCPUs (AMD EPYC).", "r²SCAN relaxation in VASP (72 atoms): 156 s on 16 vCPUs (Intel Xeon).", "r²SCAN force constants in VASP, 2 runs (72 atoms): 1,660 to 1,809 s each on 16 vCPUs (AMD EPYC, Intel Xeon).", "the change in the force constants, and the supercell's stability, 4 runs: 2 s each on 4 vCPUs (AMD EPYC, Intel Xeon).", "r²SCAN force constants in VASP, 3 runs (192 atoms): 2,018 to 3,687 s each on 32 vCPUs (AMD EPYC, Intel Xeon).", "the T-matrix, and the Boltzmann equation in phono3py, 3 runs: 223 to 373 s each on 16 vCPUs (AMD EPYC, Intel Xeon).", "the scattering's phase shifts, for any resonances, 3 runs: 61 to 77 s each on 16 vCPUs (Intel Xeon).", "HSE06 relaxation in VASP (72 atoms): 590 s on 32 vCPUs (AMD EPYC).", "HSE06 force constants in VASP, 3 runs (72 atoms): 1,514 to 1,869 s each on 32 vCPUs (AMD EPYC).", "PBEsol relaxation in VASP (72 atoms): 161 s on 16 vCPUs (AMD EPYC).", "PBEsol force constants in VASP (72 atoms): 800 s on 16 vCPUs (AMD EPYC)."]}